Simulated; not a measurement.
{"formula": "LaAuAl4Si2", "space_group": "R-3m", "property": "optical response and colour of a metal", "method": {"name": "r²SCAN", "program": "dft", "known_error": "In our tests on 21 metals, its reflectance near 633 nm missed the measured one by 4 percentage points in the median, but by 19 to 28 in copper, TiN and AuAl₂, and in an earlier test by 38 in VN."}, "notes": ["The spectrum is that of independent particles, without local fields or spin–orbit coupling. The free electrons' damping isn't calculated, but taken as 0.1 eV. The transitions between bands are smeared by 0.1 eV, and their lifetimes, which would smooth peaks and dips, are left out.", "A reflectance is a flat surface's at normal incidence, and the colour is that of its mirror reflection in daylight. They and ε are means over polarisations. The film is free-standing and has that mean ε, and the sunlight is AM1.5G. The sphere is far smaller than the wavelength, and a value for a range is a mean over photon energy. The dip is the lowest clear local minimum from 390 to 750 nm, and its place is only rough.", "r²SCAN misplaces the f levels of La, so the transitions from or to them are unreliable.", "The lowest plasmon is taken as the first energy at which ε₁ rises through zero with an ε₂ under 2, or under 5 if that zero is sharp. The strongest peak of energy loss can lie far higher. Over 8 eV ε₁ often grazes zero, so the plasmon can be many eV wide, and another zero could have counted. Its energy hasn't been tested against measurement."], "values": {"unscreened_plasma_energy_of_free_electrons_eV": 3.78, "least_unscreened_plasma_energy_over_polarisations_eV": 2.17, "polarisation_of_plasmon_and_onset": "across c", "lowest_plasmon_eV": 14.51, "interband_onset_eV": null, "reflectance_percent": {"450 nm": 49, "550 nm": 50, "633 nm": 50, "650 nm": 49}, "permittivity_at_633_nm": {"ε1": 11, "ε2": 21}, "dip_in_reflectance": {"wavelength_nm": 420, "reflectance_percent": 46}, "interband_ε2": {"0.5 eV": 23, "0.75 eV": 20, "1 eV": 16, "1.25 eV": 15, "1.5 eV": 13, "2 eV": 21, "3 eV": 16, "5 eV": 8.9}, "colour_CIELAB": {"L*": 76, "a*": -2, "b*": 2, "C*": 3}, "sunlight_absorbed_by_an_opaque_piece_percent": 50, "daylight_through_a_10_nm_film_percent": 21, "width_of_hyperbolic_range_eV": 0.0, "absorption_of_a_small_sphere_in_water_um2_per_um3": {"400 to 700 nm": 11, "700 to 1350 nm": 5.8}, "mean_interband_ε2_from_800_to_2500_nm": 17}, "structure": {"cell": {"a": 4.216, "c": 31.844}, "sites": [["La", "3a", 0, 0, 0], ["Au", "3b", 0, 0, 0.5], ["Al", "6c", 0, 0, 0.1922], ["Al", "6c", 0, 0, 0.4183], ["Si", "6c", 0, 0, 0.2729]], "relaxed_in": "r²SCAN", "starting_structure": "a guess, made by putting other elements into another crystal's structure, and relaxing or resizing it with learned potentials"}, "ground_state": {"method": "r²SCAN", "program": "dft", "energy_above_hull_meV_per_atom": 0, "magnetic_order": "none"}, "notes_on_the_results": {"notes": ["The free electrons' plasma energy is 3.78 eV (4.4 across c and 2.2 along c). The plasmon is given for light polarised across c, where the crystal conducts best. That polarisation's ε₁ first rises through zero at 1.10 eV, but with an ε₂ of 14 that is too damped to count as a plasmon. The lowest zero that is sharp, or has little loss, is the plasmon at 14.51 eV.", "Up to 8 eV, the mean ε₂ of the transitions between bands has local peaks of 24 at 0.6 eV, 22 at 2.3 eV and 21 at 3.7 eV. For light polarised across c, the ε₂ of the transitions between bands is already over 1 at 0.3 eV, the lowest energy that is looked at, so no onset is given. A clear window, in which it stays under 1 just above the plasmon, is looked for only where the plasmon lies under 5 eV.", "At 633 nm, depending on the polarisation, it reflects 48% across c and 52% along c, a contrast of 4 points.", "Between 0.5 and 5 eV, a small sphere of it in water absorbs with its most prominent peak at 1.28 eV, where its cross-section for each volume is 7.0 μm² per μm³ and ε is 3.9 + 12i for the polarisation that absorbs most. By 5 eV that cross-section has risen further, to 57. The sphere's plasmon needs ε₁ near −3.5 and a small ε₂.", "From 0.32 eV to 1.09 eV, ε₁ is negative for one polarisation and positive for another, and that is the widest of several such stretches. But to count as hyperbolic it has to be larger in size than ε₂ in both, and no such range is 0.05 eV wide. Within that stretch it comes nearest at 0.63 eV, where ε is −24 + 33i across c and 16 + 22i along c."]}, "run_times": {"this_property": ["r²SCAN single point with independent-particle optics (8 atoms, 432 k-points, 60 empty bands): 10 min on 4 vCPUs (AMD EPYC)."]}}